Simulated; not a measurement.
{"formula": "Ca2LuReO6", "space_group": "P2_1/c", "property": "orbital make-up of the electronic states", "method": {"name": "r²SCAN, with Löwdin's projections of the states", "program": "our DFT code", "known_error": "In our tests on 61 crystals, our DFT code and VASP agreed within 0.05 eV on a centre and 1 point on a share nine times in ten, but another choice of orbitals often changes a share by 10 to 60% of itself, and typically moves a centre by 0.1 eV, or by 0.3 for an early metal's d and 0.7 for a metal's p."}, "notes": ["Our DFT code projects the states on free atoms' orbitals, made orthogonal by Löwdin's method, and our own script averages over energy, so counts and shares are approximate.", "A shell's centre is the mean energy of the middle 80% of its filled states, over all its element's atoms, and its marks are the means around their 10% and 90% points. Its count includes its share of the bonds, so a formally empty shell has one too.", "What a shell has below the lowest energy that is counted, as in the 2s bands of N, O and F, is left out, so its count can be short.", "Energies are from the valence-band top, and states are counted down to −12 eV. A shell may have gaps between its marks, so its centre is a mean and needn't be a level. Weight in a distant band can pull a mark far out, and the centre too.", "The shares of the highest filled and the lowest empty state are means over any states that are degenerate with them. Those within 0.3 eV can differ, since a flatter band nearby can outweigh that state.", "The rest of the states lies in shells that aren't named, such as most elements' outer s, or in no orbital, as between the atoms. Most metals' empty p shells aren't projected on, so their neighbours' counts and shares take in part of that weight.", "The empty d shell of Ca is projected on for the shares, and not for the counts.", "The d shells of Ca and Lu are wide enough to take in part of the neighbours' states, so their weight in the filled states can be too high.", "r²SCAN puts Lu's filled 4f levels too high, so their centre is too shallow.", "These states are calculated without spin–orbit coupling, which would split Lu 4f and Re 5d.", "The remaining notes are on the crystal's structure and ground state.", "The magnetic orders were compared without spin–orbit coupling, which is strong on Re, and can change which is lowest.", "r²SCAN can choose the wrong magnetic order, or give one to a crystal that really has none."], "caution": "The crystal's structure or ground state is in some doubt; see the notes after the results.", "values": {"filled_shells": {"Lu 5d": {"electrons_per_atom": 1.3, "centre_eV": -5.0, "lower_mark_eV": -6.9, "upper_mark_eV": -2.5}, "Lu 4f": {"electrons_per_atom": 14.0, "centre_eV": -3.67, "lower_mark_eV": -4.2, "upper_mark_eV": -3.0}, "Re 5d": {"electrons_per_atom": 4.3, "centre_eV": -4.9, "lower_mark_eV": -7.0, "upper_mark_eV": -0.2}, "O 2p": {"electrons_per_atom": 5.1, "centre_eV": -4.48, "lower_mark_eV": -6.7, "upper_mark_eV": -2.8}}, "shares_within_0.3_eV_of_the_valence_band_top_percent": {"Re 5d": 58, "O 2p": 33, "Lu 5d": 3, "Ca 3d": 2, "the rest": 3}, "shares_within_0.3_eV_of_the_conduction_band_bottom_percent": {"Re 5d": 59, "O 2p": 32, "Lu 5d": 3, "Ca 3d": 3, "the rest": 3}, "shares_of_the_highest_filled_state_percent": {"Re 5d": 57, "O 2p": 36, "Ca 3d": 3, "Lu 5d": 1, "the rest": 3}, "shares_of_the_lowest_empty_state_percent": {"Re 5d": 59, "O 2p": 31, "Lu 5d": 4, "Ca 3d": 3, "the rest": 3}}, "structure": {"cell": {"a": 5.543, "b": 5.741, "c": 9.679, "beta": 125.21}, "sites": [["Ca", "4e", 0.2658, 0.0543, 0.7478], ["Lu", "2a", 0, 0, 0], ["Re", "2d", 0.5, 0, 0.5], ["O", "4e", 0.1613, 0.0373, 0.2655], ["O", "4e", 0.2675, 0.6936, 0.0568], ["O", "4e", 0.3754, 0.2188, 0.0581]], "relaxed_in": "r²SCAN", "starting_structure": "a calculated one from the Open Quantum Materials Database"}, "ground_state": {"method": "r²SCAN", "program": "our DFT code", "energy_above_hull_meV_per_atom": 24, "magnetic_order": "antiferromagnetic"}, "notes_on_the_results": {"notes": ["The remaining notes are on the crystal's structure and ground state.", "The ground state's band edges weren't searched for again with spin–orbit coupling, so its gap with that may be too wide.", "Without a U, the gap in r²SCAN of a compound with moments on an open d shell can be several times too narrow."]}, "run_times": {"this_property": ["Our DFT code, r²SCAN single point with density of states, 2 runs (40 atoms, 80 k-points, 360-point k-mesh for the density of states, spin-polarised): 4.1 to 4.3 min each on 16 vCPUs (Intel Xeon).", "Of these, the runs added for the analysis of the shells (methods run: r²SCAN) used 65 vCPU-minutes.", "Of these, the runs added for the analysis of the band edges (methods run: r²SCAN) used 69 vCPU-minutes.", "A calculation may also rest on runs that weren't added for it."]}}